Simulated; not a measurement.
{"formula": "MnFePd6", "space_group": "P4/mmm", "property": "relaxed structure and formation energy", "method": {"name": "r²SCAN", "program": "dft", "known_error": "On magnetic metals in our tests, it missed measured formation enthalpies by 0.08 eV per atom and volumes by 2% on average. Its competing phases and elements may have used any of our builds. Put on one zero, their energies agreed within 0.13 meV per atom in nine of ten, but about one magnetic run in fifty ended in another state."}, "notes": ["A learned potential took the relaxation's first steps, and DFT finished it. No distortion of lower symmetry was looked for, except any that an order of spins or orbitals brings, so the crystal may be unstable against one.", "The hull is built from a list of measured and predicted phases of these elements, in the same method. Most of those were relaxed by a learned potential and then loosely by DFT, which in a few left the potential's cell as it was.", "In our tests the cohesive energies of 22 transition metals missed by 0.4 eV per atom on average, and a compound carries its elements' errors in proportion.", "The states at the Fermi level are averaged over about 0.1 eV.", "A label such as Pd1 counts that element's sites, in the structure's order.", "Our list of phases has no other structure of this formula, so none was compared.", "The relaxed crystal is itself among the listed phases, one from the Materials Project.", "r²SCAN puts the magnetic metals Cr, Fe and Co too low in energy beside many of their compounds, so one that has been made can seem unstable, most of all where that element is among its competing phases. In our tests, the formation energies of CoSb, Co₂P, Zr₂Co, HfCo₂, FeGe, FeSi and Cr₃Si lay about 0.1 to 0.2 eV per atom above measured ones, but those of Pt's alloys with Cr or Fe (CrPt₃, FePt, FePt₃ and Fe₃Pt) lay about as far below.", "r²SCAN can give a metal moments that are too large, or that the real one lacks, and can choose the wrong order."], "structure": {"cell": {"a": 3.88, "c": 7.751}, "sites": [["Mn", "1a", 0, 0, 0], ["Fe", "1b", 0, 0, 0.5], ["Pd", "1c", 0.5, 0.5, 0], ["Pd", "1d", 0.5, 0.5, 0.5], ["Pd", "4i", 0, 0.5, 0.2548]], "relaxed_in": "r²SCAN", "before_relaxation": {"source": "a calculated one from the Materials Project", "space_group": "P4/mmm", "cell": {"a": 3.882, "c": 7.759}, "sites": [["Mn", "1a", 0, 0, 0], ["Fe", "1b", 0, 0, 0.5], ["Pd", "1c", 0.5, 0.5, 0], ["Pd", "1d", 0.5, 0.5, 0.5], ["Pd", "4i", 0, 0.5, 0.2549]]}}, "values": {"formation_energy_eV_per_atom": -0.264, "energy_above_hull_meV_per_atom": 0, "cohesive_energy_eV_per_atom": 4.33, "band_gap_eV": 0.0, "states_at_fermi_level_per_eV_per_atom": 0.65, "unenhanced_sommerfeld_coefficient_mJ_per_K2_per_mol_of_atoms": 1.53, "density_g_per_cm3": 10.66, "volume_Å3_per_atom": 14.59, "magnetic_order": "ferromagnetic", "kind_of_order_is_decided_in_this_method": true, "net_moment_μB_per_formula_unit": 9.28, "dimensions_of_bonding": 3, "is_polar": false, "nearest_neighbours_Å": {"Fe–Pd": 2.72, "Pd–Pd": 2.72, "Mn–Pd": 2.74}, "neighbours": {"Mn": "12 Pd (4 at 2.74 and 8 at 2.77 Å) [cuboctahedron]", "Fe": "12 Pd (8 at 2.72 and 4 at 2.74 Å) [cuboctahedron]", "Pd1": "4 Mn at 2.74 Å and 8 Pd at 2.77 Å [cuboctahedron]", "Pd2": "8 Pd at 2.72 Å and 4 Fe at 2.74 Å [cuboctahedron]", "Pd3": "2 Fe at 2.72 Å, 8 Pd (2 at 2.72, 4 at 2.74 and 2 at 2.77 Å) and 2 Mn at 2.77 Å [cuboctahedron]"}, "shortest_distances_of_other_pairs_Å": {"Mn–Fe": 3.88, "Mn–Mn": 3.88, "Fe–Fe": 3.88}, "lowest_mixture_of_other_formulas": [{"formula": "Fe2Pd7", "space_group": "Fmmm", "share_of_atoms": 0.562, "formation_energy_eV_per_atom": -0.157, "structure_is_by_analogy": true}, {"formula": "MnPd3", "space_group": "I4/mmm", "share_of_atoms": 0.25, "formation_energy_eV_per_atom": -0.364, "structure_is_from": "the Materials Project"}, {"formula": "MnPd2", "space_group": "Pnma", "share_of_atoms": 0.188, "formation_energy_eV_per_atom": -0.454, "structure_is_from": "the Materials Project"}], "energy_above_that_mixture_meV_per_atom": 0}, "notes_on_the_results": {"notes": ["The formation energy is relative to antiferromagnetic δ-Mn (lower in r²SCAN than its usual form), ferromagnetic bcc Fe and fcc Pd (ferromagnetic in r²SCAN, unlike the real metal; the moments lower that metal by about 10 meV per Pd atom)."]}, "run_times": {"relaxation_and_ground_state": ["r²SCAN single point, 17 runs (spin-polarised): from 9 s (8 atoms, 72 k-points) to 2.3 min (16 atoms, 200 k-points, light settings) on 4 vCPUs, summing to 15 min.", "r²SCAN relaxation (8 atoms, 300 k-points, spin-polarised, 5 steps): 8 s on 16 vCPUs (AMD EPYC 9R45).", "r²SCAN relaxation (16 atoms, 196 k-points, spin-polarised, 5 steps): 4 s on one H100 GPU.", "r²SCAN single point (8 atoms, 384 k-points, spin-polarised, light settings): 48 s on 4 vCPUs (Intel Xeon 6975P-C).", "r²SCAN single point with band energies (8 atoms, 810 k-points, bands at 175 k-points, spin-polarised): 44 s on 4 vCPUs (Intel Xeon 6975P-C).", "Together these used 67 vCPU-minutes and 4 s of an H100."]}}